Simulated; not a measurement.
{"formula": "LaNi4Au8", "space_group": "I4/mmm", "property": "electric field gradients and quadrupole couplings", "method": {"name": "r²SCAN", "program": "our DFT code", "known_error": "These runs use our DFT code's usual PAW data, as the ground state did."}, "notes": ["The gradients are for atoms at rest. Vzz is the tensor's principal value of largest size. A coupling is the size of eQVzz/h, for the isotope's tabulated quadrupole moment Q (Stone, IAEA, INDC(NDS)-0833, 2021). A site's number counts its element's sites in the structure's order.", "Spin–orbit coupling is left out, which can move the gradients at and beside Au. In our tests it moved some heavy elements' by next to nothing, and Bi's in Bi₂Se₃ by over half."], "caution": "Some of these results are doubtful; see the notes after them.", "values": {"sites": {"La": {"Vzz_1e21_V_per_m2": 2.22, "asymmetry": 0.03, "isotope": "139La", "quadrupole_coupling_size_MHz": 11.0, "highest_NQR_line_MHz": 2.37}, "Ni": {"Vzz_1e21_V_per_m2": 3.87, "asymmetry": 0.91, "isotope": "61Ni", "quadrupole_coupling_size_MHz": 15.2, "highest_NQR_line_MHz": 8.56}, "Au1": {"Vzz_1e21_V_per_m2": 18.8, "asymmetry": 0.49, "Vzz_axis": "at right angles to c (along its bonds to Au and La)", "isotope": "197Au", "quadrupole_coupling_size_MHz": 249, "highest_NQR_line_MHz": 130}, "Au2": {"Vzz_1e21_V_per_m2": -19.9, "asymmetry": 0.19, "Vzz_axis": "at right angles to c", "isotope": "197Au", "quadrupole_coupling_size_MHz": 263, "highest_NQR_line_MHz": 132}}}, "structure": {"cell": {"a": 9.049, "c": 5.277}, "sites": [["La", "2a", 0, 0, 0], ["Ni", "8f", 0.25, 0.25, 0.25], ["Au", "8i", 0.3368, 0, 0], ["Au", "8j", 0.2781, 0.5, 0]], "relaxed_in": "r²SCAN", "starting_structure": "a calculated one from the Alexandria database"}, "ground_state": {"method": "r²SCAN", "program": "our DFT code", "energy_above_hull_meV_per_atom": 42, "magnetic_order": "antiferromagnetic", "kind_of_order_is_decided_in_this_method": false}, "notes_on_the_results": {"notes": ["By Löwdin's projections in our DFT code, Au1's d orbitals hold 9.72 electrons, and dxy + dx²−y² − (dxz + dyz)/2 − dz² is +0.02, with z along the axis of Vzz; Au2's d orbitals hold 9.69 electrons, and dxy + dx²−y² − (dxz + dyz)/2 − dz² is +0.02, with z along the axis of Vzz. These counts move charge from anions to cations, so they compare only between sites with like neighbours, and to about 0.03 electron. A positive imbalance makes Vzz more positive, but uneven p orbitals, which aren't counted, often outweigh it.", "The gradient at Au1 and Au2 is less sure than the known error says. Those of linear gold(I) were 11 to 38% too small, and those of square-planar gold(III) up to 1.9 mm/s off, most of all where the measured one is near zero.", "The gradient at Ni is less sure than the known error says. In our repeats of gradients over 0.3 × 10²¹ V/m² that passed our other checks, our DFT code's and VASP's sizes differed by over a quarter at 17 of 48 sites of Ni, against 4% of the sites of most other elements.", "At La and Ni, a coarser mesh of k-points may change the gradient by up to a quarter, or by 0.04 × 10²¹ V/m² where it is small.", "The gradients are those of the magnetic state, whose order, uneven filling of the orbitals or slight distortion can give a site a gradient or an asymmetry that the structure's symmetry forbids. Where it makes a site's atoms differ, the largest is given. Vzz runs from −2.61 to +3.87 at Ni. An NQR line leaves out the hyperfine field of that order, which would split it.", "Where the asymmetry is near 1, Vzz's sign and axis say little.", "The remaining notes are on the crystal's structure and ground state.", "The magnetic order is undecided, since the lowest states are too close to rank with confidence. DFT often gives a metal weak moments that the real one lacks, so this one's may not be real.", "In its magnetic order, a distortion shifts atoms by up to 0.01 Å, which is averaged out in the structure that is given."]}, "run_times": {"this_property": ["Our DFT code, r²SCAN single point with electric field gradients (26 atoms, 240 k-points, spin-polarised): 11 min on 16 vCPUs (Intel Xeon).", "Our DFT code, r²SCAN single point with electric field gradients on a coarser k-mesh as a check (26 atoms, 128 k-points, spin-polarised): 7.5 min on 16 vCPUs (Intel Xeon).", "Our DFT code, r²SCAN single point (26 atoms, 192 k-points, spin-polarised): 11 min on 16 vCPUs (Intel Xeon).", "Together these used 8.0 vCPU-hours."]}}